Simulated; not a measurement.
{"formula": "Mg2ZrS4", "space_group": "P4_122", "property": "relaxed structure and formation energy", "method": {"name": "r²SCAN", "program": "dft", "known_error": "On compounds other than oxides and halides in our tests, it missed measured formation enthalpies by 0.06 eV per atom and volumes by 1.6% on average. Its competing phases and elements may have used any of our builds. Put on one zero, their energies agreed within 0.13 meV per atom in nine of ten, but about one magnetic run in fifty ended in another state."}, "notes": ["A learned potential took the relaxation's first steps, and DFT finished it. No distortion of lower symmetry was looked for, except any that an order of spins or orbitals brings, so the crystal may be unstable against one.", "The hull is built from a list of measured and predicted phases of these elements, in the same method. Most of those were relaxed by a learned potential and then loosely by DFT, which in a few left the potential's cell as it was.", "In our tests the cohesive energies of 22 transition metals missed by 0.4 eV per atom on average, and a compound carries its elements' errors in proportion.", "A label such as Mg1 counts that element's sites, in the structure's order.", "The formation energy is relative to hcp Mg, ω-Zr (lower in r²SCAN than its usual form) and orthorhombic S₈.", "Our list of phases has no other structure of this formula, so none was compared.", "The gap in r²SCAN is typically 20 to 30% too narrow, by our tests."], "values": {"formation_energy_eV_per_atom": -1.705, "energy_above_hull_meV_per_atom": 22, "cohesive_energy_eV_per_atom": 4.69, "band_gap_eV": 1.87, "gap_is_direct": true, "least_direct_gap_eV": 1.87, "density_g_per_cm3": 2.93, "volume_Å3_per_atom": 21.67, "magnetic_order": "none", "dimensions_of_bonding": 3, "is_polar": false, "nearest_neighbours_Å": {"Mg–S": 2.44, "Zr–S": 2.51}, "neighbours": {"Mg1": "6 S (2 at 2.58, 2 at 2.60 and 2 at 2.64 Å) [MgS₆ octahedron, angles 85 to 95°]", "Mg2": "4 S (2 at 2.44 and 2 at 2.46 Å) [MgS₄ tetrahedron]", "Zr": "6 S (2 at 2.51, 2 at 2.57 and 2 at 2.64 Å) [ZrS₆ octahedron, angles 84 to 97°]", "S1": "3 Mg (1 at 2.44, 1 at 2.58 and 1 at 2.60 Å) and 1 Zr at 2.51 Å", "S2": "2 Mg at 2.46 and 2.64 Å and 2 Zr at 2.57 and 2.64 Å"}, "shortest_distances_of_other_pairs_Å": {"Mg–Zr": 3.73, "Mg–Mg": 3.74, "Zr–Zr": 3.87}, "lowest_mixture_of_other_formulas": [{"formula": "MgS", "space_group": "Fm-3m", "share_of_atoms": 0.571, "formation_energy_eV_per_atom": -1.677, "structure_is_from": "the Materials Project"}, {"formula": "ZrS2", "space_group": "P-3m1", "share_of_atoms": 0.429, "formation_energy_eV_per_atom": -1.793, "structure_is_from": "the Materials Project"}], "energy_above_that_mixture_meV_per_atom": 22}, "structure": {"cell": {"a": 7.562, "c": 10.611}, "sites": [["Mg", "4a", 0, 0.2461, 0], ["Mg", "4c", 0.2494, 0.2494, 0.375], ["Zr", "4b", 0.5, 0.2359, 0], ["S", "8d", 0.0158, 0.2516, 0.7555], ["S", "8d", 0.2552, 0.4844, 0.9919]], "relaxed_in": "r²SCAN", "before_relaxation": {"source": "a calculated one from the Alexandria database", "space_group": "P4_122", "cell": {"a": 7.601, "c": 10.659}, "sites": [["Mg", "4a", 0, 0.248, 0], ["Mg", "4c", 0.2485, 0.2485, 0.375], ["Zr", "4b", 0.5, 0.2366, 0], ["S", "8d", 0.0169, 0.2513, 0.7557], ["S", "8d", 0.2553, 0.4851, 0.9921]]}}, "notes_on_the_results": {"notes": ["Through its 6 S, Mg1 shares edges with 2 Mg and 4 Zr, and corners with 6 Mg (Mg–S–Mg 122°). Through its 4 S, Mg2 shares corners with 6 Mg (Mg–S–Mg 122°) and 6 Zr. Through its 6 S, Zr shares edges with 4 Mg and 2 Zr, and corners with 6 Mg.", "No moments survive from a start with parallel spins.", "The band gap is direct, at Γ."]}, "run_times": {"relaxation_and_ground_state": ["The learned potential PET-MAD, first guess at the structure, which DFT may not use (28 atoms): 10 s on 4 vCPUs (AMD EPYC).", "r²SCAN single point, 2 runs (28 atoms): 21 s (64 k-points) and 36 s (3×3×3 k-mesh, spin-polarised) on 4 vCPUs (AMD EPYC).", "r²SCAN relaxation (28 atoms, 3×3×3 k-mesh, 6 steps): 14 s on 16 vCPUs (AMD EPYC).", "r²SCAN single point with band energies (28 atoms, 3×3×3 k-mesh, bands at 29 k-points): 19 s on 16 vCPUs (AMD EPYC).", "r²SCAN single point with band energies (28 atoms, 3×3×3 k-mesh, bands at 3 k-points): 23 s on 4 vCPUs (AMD EPYC).", "Together these used 15 vCPU-minutes."]}}